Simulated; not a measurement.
{"material": "amorphous Hf₅₈Al₄₂ oxynitride with 35% N", "nominal_atomic_percent": {"Al": 16.64, "Hf": 22.98, "N": 21.13, "O": 39.24}, "how_its_cells_were_made": "The learned potential PET-MAD-S 1.6 cooled 6 melts of about 100 atoms (starting temperature 4000 to 4400 K) at 89 to 97 K/ps, with its pressure corrected to DFT's, to 45% of their starting temperature, and then to 300 K in a few ps. VASP, in r²SCAN+rVV10 without spin, then relaxed each glass's atoms and volume at 0 K. Springs kept the hot anions from pairing. So fast a quench leaves more disorder than a real glass has, and the composition may really crystallise or unmix.", "cell": "Number 5 of 6. One cell's values scatter about the glass's.", "atoms_in_the_cell": {"Al": 17, "Hf": 22, "N": 21, "O": 38}, "structure": {"method": "A learned potential's quench, last relaxed in r²SCAN+rVV10 by our DFT code.", "cubic_cell_side_angstrom": 10.553, "positions_angstrom": {"Al": [[1.31, 3.17, 4.75], [2.1, 4.4, 2.01], [1.45, 4.11, 7.71], [0.36, 5.71, 5.13], [0.11, 0.03, 8.05], [4.04, 4.67, 9.4], [5.75, 4.76, 7.15], [6.54, 1.98, 6.02], [8.34, 5.6, 5.82], [10.06, 8.32, 2.49], [3.19, 6.63, 6.76], [4.27, 6.18, 1.7], [3.84, 1.83, 2.18], [1.73, 9.45, 5.85], [4.23, 10.32, 4.78], [6.49, 3.26, 2.31], [7.02, 0.23, 3.69]], "Hf": [[0.9, 1.06, 2.22], [9.22, 8.28, 5.5], [0.92, 9.12, 10.5], [7.71, 6.02, 3.06], [3.69, 1.92, 7.05], [7.26, 8.92, 0.93], [2.05, 7.38, 3.49], [5.99, 7.52, 8.93], [8.46, 2.91, 7.83], [5.9, 7.66, 5.89], [9.03, 3.07, 3.53], [4.52, 4.23, 4.58], [2.5, 1.44, 10.02], [1.71, 6.12, 9.93], [9.07, 6.77, 8.49], [4.11, 9.63, 1.52], [3.3, 9.33, 8.2], [9.98, 3.8, 0.22], [5.89, 1.67, 9.74], [9.19, 0.8, 0.18], [7.06, 5.09, 0.08], [9.59, 0.83, 5.51]], "N": [[7.55, 6.95, 4.87], [10.54, 9.71, 6.43], [2.24, 10.4, 1.03], [2.25, 2.56, 1.72], [8.44, 9.97, 4.54], [3.17, 0.07, 6.28], [5.19, 3.21, 6.29], [2.75, 5.39, 8.15], [10.5, 7.45, 4.09], [4.85, 5.86, 5.89], [9.81, 6.4, 6.62], [1.67, 10.41, 8.95], [7.47, 7.81, 7.55], [6.81, 1.83, 7.89], [8.26, 2.39, 5.46], [4.62, 7.89, 7.58], [5.7, 5.38, 8.96], [9.96, 9.99, 1.56], [3.33, 5.28, 0.44], [0.25, 1.77, 4.15], [8.29, 4.4, 1.72]], "O": [[9.72, 9.96, 9.42], [0.49, 1.88, 10.31], [1.0, 4.45, 3.57], [6.05, 6.16, 1.65], [7.63, 7.18, 10.25], [2.6, 8.02, 9.83], [7.42, 1.83, 2.86], [0.65, 4.1, 6.13], [9.16, 4.93, 4.39], [2.11, 6.28, 5.26], [0.47, 4.47, 9.1], [4.51, 1.06, 0.7], [5.83, 0.7, 4.99], [2.97, 2.9, 5.16], [8.64, 4.93, 9.39], [3.86, 0.36, 3.15], [9.89, 1.53, 7.52], [3.38, 5.38, 3.05], [8.5, 2.52, 9.86], [0.04, 7.37, 9.61], [8.43, 7.71, 2.12], [3.7, 7.79, 2.17], [2.04, 2.46, 7.95], [4.87, 8.72, 4.66], [6.51, 4.45, 3.75], [0.75, 5.06, 1.01], [1.0, 7.75, 1.67], [7.53, 4.62, 6.98], [2.13, 9.2, 4.16], [6.24, 9.75, 2.41], [2.16, 8.15, 6.96], [4.86, 2.96, 2.92], [6.14, 3.28, 0.52], [9.84, 2.27, 1.75], [5.42, 8.74, 0.04], [4.31, 0.55, 8.72], [7.26, 0.2, 0.01], [4.16, 2.9, 9.24]]}}, "density": {"method": "The volume that VASP's r²SCAN+rVV10 gave after the learned potential's quench.", "known_error": "It was 4% from the measured density (root mean square) in 45 oxide glasses and dense films.", "g_per_cm3": 7.47}, "thermal_conductivity": {"method": "Calculated by the harmonic theory of Allen and Feldman, in r²SCAN+rVV10 without spin, by our plane-wave PAW DFT code. That relaxed the cell's atoms again at its volume, to 0.003 eV/Å, and found its force constants by perturbation theory, at 500 eV and Γ. They were interpolated to 4×4×4 wavevectors, with the long-ranged forces of the Born charges. A mode's diffusivity sums its couplings to the others by the heat flux, and we gave that sum's delta function a Gaussian's standard deviation of 1.3 meV, which is four spacings of the lower half of the modes. The modes have Bose–Einstein statistics, and the structure is frozen at every temperature. Anharmonicity, the long free paths of sound waves, any electrons' heat and a film's interfaces are left out.", "known_error": "It usually reads low, and it failed its check on films. For about 55 bulk oxide glasses at room temperature, it gave a median 0.8 of the measured value, and 0.65 to 1.1 for eight in ten. About a quarter of those were measured as diffusivities, which we multiplied by our own heat capacities. For 19 oxide and nitride films the median was 0.8 too, but that range was 0.5 to 1.6, and it predicted the changes between one laboratory's films no better than assuming none. In–Zn and In–Ga–Zn oxides read 0.45 to 0.75, and no oxide of Hf or Zr could be checked. Other temperatures are nearly unchecked, and the cold values can be much lower still, as Si₃N₄'s was at 100 K.", "at_300_k_w_per_m_k": 0.823, "along_x_y_and_z_at_300_k_w_per_m_k": [0.825, 0.789, 0.855], "by_temperature_w_per_m_k": {"100 K": 0.362, "150 K": 0.522, "200 K": 0.651, "250 K": 0.75, "300 K": 0.823, "400 K": 0.919, "500 K": 0.974, "600 K": 1.01}}, "dielectric_response": {"method": "Perturbation theory in r²SCAN+rVV10 by our DFT code, on a shifted 2×2×2 mesh, with the ions' part from the harmonic modes at Γ. One soft mode can dominate that part in a cell.", "known_error": "These weren't themselves checked against measurements. In 356 oxide cells both constants were a median 2% above those of a method in VASP, whose static constant erred by about 25% against measured oxides. That one was 1.6 to 1.8 times too high for five of nine films with much La or Zr, and only 0.4 to 0.6 of the four highest measured constants, those of Nb₂O₅, SrTa₂O₆, LaLuO₃ and a bismuth borate.", "electronic_dielectric_constant": 4.68, "static_dielectric_constant": 20.7, "mean_born_charges_e": {"Al": 2.86, "Hf": 4.7, "N": -2.89, "O": -2.41}}, "run_times": ["r²SCAN+rVV10 relaxation, perturbation theory with a field and Allen–Feldman sums in our DFT code (98 atoms): 640 s on 16 vCPUs (AMD EPYC)."]}